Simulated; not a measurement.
{"formula": "Ti2AlN", "space_group": "R-3m", "property": "surface energy and work function", "of": {"face": "(1 0 -1 1)", "terminations": ["Al, with Ti at 0.57 Å beneath it as cut", "Ti, with N at 0.71 Å beneath it as cut"]}, "method": {"name": "r²SCAN on a slab", "program": "dft", "known_error": "In our r²SCAN tests, work functions were 0.2 eV too low on average and up to 0.7 (37 faces of 16 crystals), and five elements' mean surface energies within 21% of measurement; compounds' are untested."}, "notes": ["The surface stress is rough: in our test on one face of a metal, it went from 0.8 to 1.9 N/m with the mesh and the thickness.", "The cut breaks 29.1 Ti–Ti (2.90 to 2.97 Å), 14.5 Ti–Al (2.85 Å), 9.7 Al–Al (2.97 Å) and 9.7 Ti–N (2.08 Å) bonds per nm², for the two new faces together.", "The slab's two sides differ, so its energy and stress are their means, and any pair of numbers is in the order of the terminations.", "The slab is bare and stoichiometric. A learned potential (PET-OMat) chose its cut and starting positions, from which r²SCAN relaxed it, with its middle held. A reconstruction may have been missed, and no other thickness was tried."], "caution": "The crystal's structure or ground state is in some doubt; see the notes after the results.", "values": {"mean_surface_energy_J_per_m2": 2.15, "work_function_eV": [3.97, 3.52], "mean_tensile_surface_stress_averaged_over_directions_N_per_m": 0.9, "outer_atoms_move_out_from_slab_middle_A": [{"Al": -0.32}, {"Ti": -0.23}]}, "structure": {"cell": {"a": 2.973, "c": 20.651}, "sites": [["Ti", "6c", 0, 0, 0.2231], ["Al", "3a", 0, 0, 0], ["N", "3b", 0, 0, 0.5]], "relaxed_in": "r²SCAN", "starting_structure": "a calculated one from the Alexandria database", "slab": {"atoms": 24, "thickness_A": 15.3, "surface_cell": {"a": 2.97, "b": 7.09, "gamma": 102.1}}}, "ground_state": {"method": "r²SCAN", "program": "dft", "energy_above_hull_meV_per_atom": 68, "magnetic_order": "none"}, "notes_on_the_results": {"notes": ["Another cut of this face gives 2.14 J/m².", "The remaining notes are on the crystal's structure and ground state.", "The crystal lies 68 meV per atom above another structure of this formula, one from the Materials Project in space group P6_3/mmc."]}, "run_times": {"this_property": ["The learned potential PET-OMat, first guess at the structure, which DFT may not use (4 atoms): 13 s on 4 vCPUs (AMD EPYC).", "The learned potential PET-OMat, screening and relaxations of candidate slabs, 3 runs (at most 112 atoms): from 21 s (1 face) to 90 s (13 faces) on 16 vCPUs, summing to 2.5 min.", "r²SCAN relaxation in a fixed cell, 3 runs (cell with vacuum, 5 steps): from 24 s (28 atoms, 65 k-points) to 72 s (24 atoms, 78 k-points) on 16 vCPUs (AMD EPYC), summing to 2.6 min.", "r²SCAN relaxation in a fixed cell (8 atoms, 169 k-points, cell with vacuum, 4 steps): 18 s on 4 vCPUs (AMD EPYC).", "r²SCAN single point, 4 runs: from 20 s (8 atoms, 1,976 k-points) to 72 s (48 atoms, 76 k-points, cell with vacuum) on 16 vCPUs (AMD EPYC), summing to 2.8 min.", "r²SCAN single point, 4 runs: from 16 s (4 atoms, 3,610 k-points) to 56 s (4 atoms, 4,408 k-points) on 4 vCPUs (AMD EPYC), summing to 2.0 min.", "Together these used 2.3 vCPU-hours.", "These runs were for 4 cuts of its faces together."]}}